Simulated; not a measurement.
{"formula": "Sr2AgAl4Ge3", "space_group": "P-4m2", "property": "optical response and colour of a metal", "method": {"name": "r²SCAN", "program": "dft", "known_error": "In our tests on 21 metals, its reflectance near 633 nm missed the measured one by 4 percentage points in the median, but by 19 to 28 in copper, TiN and AuAl₂, and in an earlier test by 38 in VN."}, "notes": ["The spectrum is that of independent particles, without local fields or spin–orbit coupling. The free electrons' damping isn't calculated, but taken as 0.1 eV. The transitions between bands are smeared by 0.1 eV, and their lifetimes, which would smooth peaks and dips, are left out.", "A reflectance is a flat surface's at normal incidence, and the colour is that of its mirror reflection in daylight. They and ε are means over polarisations. The film is free-standing and has that mean ε, and the sunlight is AM1.5G. The sphere is far smaller than the wavelength, and a value for a range is a mean over photon energy. The dip is the lowest clear local minimum from 390 to 750 nm, and its place is only rough.", "The lowest plasmon is taken as the first energy at which ε₁ rises through zero with an ε₂ under 2, or under 5 if that zero is sharp. The strongest peak of energy loss can lie far higher. Over 8 eV ε₁ often grazes zero, so the plasmon can be many eV wide, and another zero could have counted. Its energy hasn't been tested against measurement."], "values": {"unscreened_plasma_energy_of_free_electrons_eV": 4.08, "least_unscreened_plasma_energy_over_polarisations_eV": 1.34, "polarisation_of_plasmon_and_onset": "across c", "lowest_plasmon_eV": 13.35, "interband_onset_eV": null, "reflectance_percent": {"450 nm": 55, "550 nm": 53, "633 nm": 53, "650 nm": 55}, "permittivity_at_633_nm": {"ε1": 0.64, "ε2": 18}, "dip_in_reflectance": {"wavelength_nm": 590, "reflectance_percent": 50}, "interband_ε2": {"0.5 eV": 75, "0.75 eV": 30, "1 eV": 21, "1.25 eV": 19, "1.5 eV": 24, "2 eV": 17, "3 eV": 19, "5 eV": 6.0}, "colour_CIELAB": {"L*": 78, "a*": 0, "b*": -3, "C*": 3}, "sunlight_absorbed_by_an_opaque_piece_percent": 40, "daylight_through_a_10_nm_film_percent": 23, "width_of_hyperbolic_range_eV": 0.66, "absorption_of_a_small_sphere_in_water_um2_per_um3": {"400 to 700 nm": 14, "700 to 1350 nm": 4.7}, "mean_interband_ε2_from_800_to_2500_nm": 29}, "structure": {"cell": {"a": 4.557, "c": 10.418}, "sites": [["Sr", "2g", 0, 0.5, 0.2432], ["Ag", "1a", 0, 0, 0], ["Al", "1c", 0.5, 0.5, 0.5], ["Al", "1d", 0, 0, 0.5], ["Al", "2g", 0, 0.5, 0.8757], ["Ge", "1b", 0.5, 0.5, 0], ["Ge", "2g", 0, 0.5, 0.6266]], "relaxed_in": "r²SCAN", "starting_structure": "a calculated one from the Alexandria database"}, "ground_state": {"method": "r²SCAN", "program": "dft", "energy_above_hull_meV_per_atom": 122, "magnetic_order": "none"}, "notes_on_the_results": {"notes": ["The free electrons' plasma energy is 4.08 eV (4.9 across c and 1.3 along c). The plasmon is given for light polarised across c, where the crystal conducts best. That polarisation's ε₁ first rises through zero at 2.09 eV, but with an ε₂ of 16 that is too damped to count as a plasmon. The lowest zero that is sharp, or has little loss, is the plasmon at 13.35 eV.", "For light polarised across c, the ε₂ of the transitions between bands is already over 1 at 0.3 eV, the lowest energy that is looked at, so no onset is given. A clear window, in which it stays under 1 just above the plasmon, is looked for only where the plasmon lies under 5 eV.", "At 633 nm, by axis, ε is −3.4 + 15i across c and 8.6 + 24i along c.", "The absorption of a small sphere of it in water has no strong, clear peak between 0.5 and 5 eV, but rises to 79 μm² per μm³ by 5 eV. The sphere's plasmon needs ε₁ near −3.5 and a small ε₂.", "From 0.46 eV to 1.12 eV the crystal is hyperbolic: ε₁ is negative for one polarisation and positive for another, and in both larger in size than ε₂. The loss matters least at 0.84 eV, where ε is −51 + 32i across c and 25 + 18i along c. Its lower end is set by the negative ε₁, and just beyond it ε is −145 + 147i across c. Its upper end is set by the negative ε₁, and just beyond it ε is −20 + 21i across c."]}, "run_times": {"this_property": ["r²SCAN single point with independent-particle optics (10 atoms, 294 k-points, 147-point k-mesh for the optics, 120 bands, k·p interpolation between the k-points): 2.1 min on 4 vCPUs (Intel Xeon)."]}}